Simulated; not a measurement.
{"formula": "MnFe4Al3", "space_group": "P4/mmm", "property": "relaxed structure and formation energy", "method": {"name": "r²SCAN", "program": "dft", "known_error": "On magnetic metals in our tests, it missed measured formation enthalpies by 0.08 eV per atom and volumes by 2% on average. Its competing phases and elements may have used one too. Put on one zero, their energies agreed within 0.13 meV per atom in nine of ten, but about one magnetic run in fifty ended in another state."}, "notes": ["A learned potential took the relaxation's first steps, and DFT finished it. No distortion of lower symmetry was looked for, except any that an order of spins or orbitals brings, so the crystal may be unstable against one.", "The hull is built from a list of measured and predicted phases of these elements, in the same method. Most of those were relaxed by a learned potential and then loosely by DFT, which in a few left the potential's cell as it was.", "In our tests the cohesive energies of 22 transition metals missed by 0.4 eV per atom on average, and a compound carries its elements' errors in proportion.", "The states at the Fermi level are averaged over about 0.1 eV.", "A label such as Fe1 counts that element's sites, in the structure's order.", "The formation energy is relative to antiferromagnetic δ-Mn (lower in r²SCAN than its usual form), ferromagnetic bcc Fe and fcc Al.", "Our list of phases has no other structure of this formula, so none was compared.", "r²SCAN puts the magnetic metals Cr, Fe and Co too low in energy beside many of their compounds, so one that has been made can seem unstable, most of all where that element is among its competing phases. In our tests, the formation energies of CoSb, Co₂P, Zr₂Co, HfCo₂, FeGe, FeSi and Cr₃Si lay about 0.1 to 0.2 eV per atom above measured ones, but those of Pt's alloys with Cr or Fe (CrPt₃, FePt, FePt₃ and Fe₃Pt) lay about as far below.", "r²SCAN can give a metal moments that are too large, or that the real one lacks, and can choose the wrong order."], "caution": "Some of these results are doubtful; see the notes after them.", "structure": {"cell": {"a": 2.636, "c": 14.756}, "sites": [["Mn", "1a", 0, 0, 0], ["Fe", "2h", 0.5, 0.5, 0.1272], ["Fe", "2h", 0.5, 0.5, 0.3749], ["Al", "1b", 0, 0, 0.5], ["Al", "2g", 0, 0, 0.2503]], "relaxed_in": "r²SCAN", "before_relaxation": {"source": "a calculated one from the Alexandria database", "space_group": "P4/mmm", "cell": {"a": 2.841, "c": 11.498}, "sites": [["Mn", "1a", 0, 0, 0], ["Fe", "2h", 0.5, 0.5, 0.1184], ["Fe", "2h", 0.5, 0.5, 0.3752], ["Al", "1b", 0, 0, 0.5], ["Al", "2g", 0, 0, 0.2492]]}}, "values": {"formation_energy_eV_per_atom": -0.145, "energy_above_hull_meV_per_atom": 107, "cohesive_energy_eV_per_atom": 4.23, "band_gap_eV": 0.0, "states_at_fermi_level_per_eV_per_atom": 0.46, "unenhanced_sommerfeld_coefficient_mJ_per_K2_per_mol_of_atoms": 1.07, "density_g_per_cm3": 5.82, "volume_Å3_per_atom": 12.82, "magnetic_order": "ferrimagnetic", "kind_of_order_is_decided_in_this_method": false, "net_moment_μB_per_formula_unit": 3.84, "dimensions_of_bonding": 3, "is_polar": false, "nearest_neighbours_Å": {"Fe–Al": 2.6, "Mn–Mn": 2.64}, "neighbours": {"Mn": "4 Mn at 2.64 Å and 8 Fe at 2.65 Å [cuboctahedron]", "Fe1": "4 Al at 2.60 Å, 4 Fe at 2.64 Å and 4 Mn at 2.65 Å [cuboctahedron]", "Fe2": "8 Al at 2.62 Å and 4 Fe at 2.64 Å [cuboctahedron]", "Al1": "8 Fe at 2.62 Å and 4 Al at 2.64 Å [cuboctahedron]", "Al2": "8 Fe (4 at 2.60 and 4 at 2.62 Å) and 4 Al at 2.64 Å [cuboctahedron]"}, "shortest_distances_of_other_pairs_Å": {"Mn–Al": 3.69}, "lowest_mixture_of_other_formulas": [{"formula": "Fe2Al", "space_group": "P-3m1", "share_of_atoms": 0.75, "formation_energy_eV_per_atom": -0.227, "structure_is_from": "Alexandria"}, {"formula": "MnAl", "space_group": "P4/mmm", "share_of_atoms": 0.25, "formation_energy_eV_per_atom": -0.324, "structure_is_from": "the Materials Project"}], "energy_above_that_mixture_meV_per_atom": 107}, "notes_on_the_results": {"notes": ["The crystal's relaxation moved far from the starting structure.", "The magnetic order is undecided, since most of the net moment is that of Mn spins, alone or in chains or layers, on which the other spins' couplings largely cancel, and no order was obtained that differs only in that these alternate.", "In its magnetic order, a distortion shifts atoms by up to 0.02 Å, which is averaged out in the structure that is given."]}, "run_times": {"relaxation_and_ground_state": ["The learned potential PET-OMat, first guess at the structure, which DFT may not use (8 atoms): 9 s on 4 vCPUs (AMD EPYC).", "r²SCAN single point, 41 runs: from 8 s (8 atoms, 484 k-points, spin-polarised, light settings) to 40 s (16 atoms, 256 k-points, spin-polarised, light settings) on 4 vCPUs, summing to 12 min.", "r²SCAN single point, 14 runs (16 atoms, spin-polarised, light settings): from 8 s to 16 s (both of those: 256 k-points) on 16 vCPUs (AMD EPYC), summing to 2.7 min.", "r²SCAN relaxation, 19 runs (spin-polarised): from 9 s (8 atoms, 392 k-points, 2 steps) to 38 s (16 atoms, 200 k-points, 9 steps) on 16 vCPUs (AMD EPYC), summing to 5.6 min.", "r²SCAN single point (8 atoms, 484 k-points, spin-polarised, light settings): 4.0 min on 4 vCPUs (Intel Xeon).", "r²SCAN single point with band energies (8 atoms, 900 k-points, bands at 213 k-points, spin-polarised): 23 s on 16 vCPUs (AMD EPYC).", "Together these used 3.4 vCPU-hours."]}}